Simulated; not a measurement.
{"formula": "GeAs2Te4", "space_group": "Pnma", "property": "lattice thermal conductivity", "of": {"temperature_K": 300}, "method": {"name": "the phonons' Boltzmann equation with three-phonon, four-phonon and isotope scattering, and wave-like tunnelling between branches, on forces from r²SCAN+rVV10", "program": "The DFT code, phono3py 4.13 and FourPhonon 1.3, with our own scripts for the force constants", "known_error": "Our test against measurement left out runs that failed such a check."}, "notes": ["The crystal is taken as perfectly ordered, and any mixing of its elements on one kind of site, as in a solid solution, would usually lower the conductivity, and greatly if their masses differ widely.", "An element's sites are numbered in the order in which the structure lists them.", "Wavevectors q are in the reciprocal axes of the conventional cell.", "The values leave out spin–orbit coupling.", "The remaining notes are on the crystal's structure and ground state.", "Without spin–orbit coupling, a narrow gap in r²SCAN+rVV10 of a compound of Sb, Te, Hg or Tl can be too wide as well as too narrow."], "caution": "Some of these results are doubtful; see the notes after them.", "values": {"conductivity_W_per_m_K": null}, "structure": {"cell": {"a": 14.065, "b": 4.063, "c": 14.317}, "sites": [["Ge", "4c", 0.0985, 0.25, 0.0616], ["As", "4c", 0.3024, 0.25, 0.3261], ["As", "4c", 0.4027, 0.25, 0.9403], ["Te", "4c", 0.0323, 0.25, 0.8829], ["Te", "4c", 0.2404, 0.25, 0.4999], ["Te", "4c", 0.3071, 0.25, 0.7566], ["Te", "4c", 0.4742, 0.25, 0.1225]], "relaxed_in": "r²SCAN+rVV10", "starting_structure": "a calculated one from the Alexandria database"}, "ground_state": {"method": "r²SCAN+rVV10", "program": "dft", "energy_above_hull_meV_per_atom": 29, "magnetic_order": "none"}, "notes_on_the_results": {"notes": ["Those differ slightly, which adds to the error of any difference between the runs, and can by itself fail a check.", "The conductivity isn't settled, since much of the heat would pass by tunnelling between modes, which this method overestimates in a crystal of weakly bound layers, chains or molecules.", "The solution itself came to 0.94 W/(m K), as a mean over directions. That and the figures below may be far off, and count as no values. The force constants were fitted to the forces in 50 randomly displaced supercells, with Born charges found by perturbation theory with r²SCAN.", "By direction, the solution came to 0.84 W/(m K) along a, 1.68 along b and 0.30 along c. The lowest isn't settled, since much of it is tunnelling between modes, which this method overestimates across weakly bound layers or chains. The middle principal value, 0.84, may be too high, since 36% of it is tunnelling between modes, which this method overestimates across weakly bound chains or molecules.", "The heat capacity is 1.38 MJ/(m³ K). In displacements as large as classical thermal motion's, the cubic forces are 22% of the harmonic ones. The strongest bonds set that figure, which says little of a loosely held atom. Over all the modes, most of which carry little heat, the phonons' widths are on average 3.8% of their frequencies. Four-phonon collisions make 11% of the scattering of those that carry the heat.", "Half of the heat is carried by phonons below 31 cm⁻¹, and nine tenths below 106, in a spectrum that reaches 202. Half is carried by free paths of over 9.8 nm, in modes that hold 1.9% of the heat capacity. Half is carried by phonons that are faster than 1.4 km/s, and half by those that live longer than 6.3 ps. These medians follow whichever modes still carry the heat, so more scattering can raise them.", "By frequency, in steps of 20 cm⁻¹ from zero, the shares of the heat are 27, 38, 15, 7, 3, 2 and 3%, with 5% above 140. By branch, counted from the lowest at each wavevector, the first 6 carry 20, 10, 11, 9, 7 and 4%, and the other 78 together 40%.", "These are the 8 modes with the largest shares of the heat on this mesh of 117 wavevectors, each with its number of equivalent wavevectors, its frequency, speed and lifetime, and their joint share: branch 3 at q = (0, 1/13, 0), ×2, 21 cm⁻¹, 3.2 km/s, 17 ps, 3.1%; branch 1 at q = (1/3, 0, 0), ×2, 13 cm⁻¹, 1.5 km/s, 48 ps, 2.9%; branch 4 at q = (0, 1/13, 1/3), ×4, 21 cm⁻¹, 2.8 km/s, 13 ps, 2.8%; branch 5 at q = (0, 1/13, 1/3), ×4, 22 cm⁻¹, 2.1 km/s, 14 ps, 2.5%; branch 1 at q = (0, 1/13, 0), ×2, 3 cm⁻¹, 1.4 km/s, 64 ps, 2.3%; branch 1 at q = (1/3, 1/13, 0), ×4, 13 cm⁻¹, 1.5 km/s, 21 ps, 1.9%; branch 1 at q = (0, 1/13, 1/3), ×4, 16 cm⁻¹, 1.6 km/s, 18 ps, 1.8%; branch 2 at q = (1/3, 0, 1/3), ×4, 18 cm⁻¹, 2.0 km/s, 10.0 ps, 1.7%. The modes nearest Γ also stand for the longer waves that the mesh misses, so their shares, and those of the lowest frequencies, depend on the mesh.", "It would be 10% higher without four-phonon scattering, 1% higher with one isotope of each element, and 2% lower by relaxation times, which treat every collision as resisting the flow. Tunnelling between modes gives 24% of it, or 0.23 W/(m K), which is left out of the shares of the heat above. Our own correction for the longest sound waves, which phono3py's mesh samples poorly, gives 9% of the conductivity. In grains of 100 nm, whose walls scatter every phonon, it is 0.83 W/(m K), or 88% as much. That includes 0.23 W/(m K) of tunnelling, which was calculated again with the walls' scattering added to the modes' widths. Of the heat in those grains, tunnelling aside, half is carried below 34 cm⁻¹ and nine tenths below 116, and the lowest three branches carry 36%. Tunnelling isn't calculated again for the mean values without four-phonon scattering and with one isotope of each element, but is held at 0.23 W/(m K).", "By the fitted force constants, the lowest optical mode at Γ is 6 cm⁻¹, moving the atoms mostly along b, with 70% of its kinetic energy on Te (20% on Te1 and 19% on Te3), 18% on As and 11% on Ge; and the lowest mode of the waves that double the cell, at q = (0, 0, 1/2), is 5 cm⁻¹, moving the atoms mostly along b, with 68% of its kinetic energy on Te (18% on Te1 and 18% on Te3), 21% on As (11% on As1 and 10% on As2) and 11% on Ge. Under 40 cm⁻¹ the fit can be off by tens of cm⁻¹, and can hide a weak instability. A mode can be low because its atoms are heavy, so these shares needn't show which atom is held most loosely.", "In its harmonic spectrum, by frozen waves, a mode at Γ or on the zone's boundary is too soft, beside the calculation's noise, to be sure of its frequency or that it's real.", "The remaining notes are on the crystal's structure and ground state.", "Another structure of this formula, one from the Materials Project in space group R-3m, whose strongest bonds, judged by their lengths, form layers, lies 6 meV per atom below the crystal."]}, "run_times": {"this_property": ["Drawing of randomly displaced supercells: 1 s on 4 vCPUs (AMD EPYC).", "r²SCAN+rVV10 single point, 54 runs: from 25 s (140 atoms, 1 k-point) to 4.8 min (140 atoms, 2×2×2 k-mesh) on 16 vCPUs, summing to 2.0 h.", "r²SCAN DFPT permittivity and Born charges with their ground state (28 atoms, 48 k-points, 400-point k-mesh for the field's response in a reduced basis): 60 min on 32 vCPUs (Intel Xeon).", "r²SCAN DFPT permittivity and Born charges with their ground state (28 atoms, 180 k-points, further k-points of its own for the field's response): 43 min on 16 vCPUs (Intel Xeon).", "phono3py and FourPhonon, phonon Boltzmann transport with three-phonon scattering and randomly sampled four-phonon processes, after a fit of force constants to given forces (28 atoms, 117 three-phonon q-points): 3.9 min on 16 vCPUs (AMD EPYC).", "Together these used 77 vCPU-hours."]}}